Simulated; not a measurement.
{"formula": "Cs3U2O6(PO4)", "space_group": "C2/c", "property": "refractive index and optical absorption", "method": {"name": "r²SCAN with spin–orbit coupling, by independent particles, with the shift that would give HSE06's gap without the coupling, and without excitons, local fields or phonons", "program": "dft", "known_error": "In our tests it missed 15 measured gaps of compounds of Tl, Pb or Bi by 0.4 eV on average, mostly too low, and eight refractive indices were 4% too high."}, "notes": ["Each transition is smeared by 0.1 eV, which limits how well an onset is placed.", "The onsets share the error of HSE06's gap.", "The remaining notes are on the crystal's structure and ground state.", "Where empty 5f levels set the gap, that in r²SCAN can be far narrower than a hybrid functional's, and we haven't tested it against measurement.", "With spin–orbit coupling a gap in r²SCAN is usually too narrow, so it needn't be nearer the real one than the gap without."], "structure": {"cell": {"a": 13.662, "b": 8.174, "c": 12.469, "beta": 114.49}, "sites": [["Cs", "4a", 0, 0, 0], ["Cs", "8f", 0.2027, 0.2117, 0.3179], ["U", "4b", 0, 0.5, 0], ["U", "4c", 0.25, 0.25, 0], ["P", "4e", 0, 0.737, 0.25], ["O", "8f", 0.0422, 0.3683, 0.676], ["O", "8f", 0.0695, 0.3331, 0.4577], ["O", "8f", 0.0936, 0.1546, 0.8334], ["O", "8f", 0.1477, 0.3606, 0.0708], ["O", "8f", 0.2427, 0.057, 0.0735]], "relaxed_in": "r²SCAN", "starting_structure": "a calculated one from the Materials Project"}, "values": {"refractive_index_at_long_wavelengths": 1.75, "electronic_permittivity": 3.06, "refractive_index_at_589_nm": 1.78, "refractive_index_at_589_nm_by_polarisation": {"at 37° from c": 1.69, "along b": 1.81, "at 13° from a": 1.83}, "birefringence_at_long_wavelengths": 0.119, "birefringence_at_589_nm": 0.133, "abbe_number": 35, "onset_of_direct_absorption_at_1_per_μm_eV": 4.05, "onset_above_band_gap_eV": 0.25, "onset_of_direct_absorption_at_10_per_μm_eV": 5.03, "direct_absorption_at_589_nm_per_μm": 0, "efficiency_of_an_ideal_solar_cell_0.5_μm_thick_by_direct_absorption_percent": 0.1}, "ground_state": {"method": "r²SCAN", "program": "dft", "energy_above_hull_meV_per_atom": 0, "magnetic_order": "none"}, "notes_on_the_results": {"notes": ["Every transition is moved up by 1.77 eV, which without the coupling would make the least direct gap 4.29 eV, as in HSE06. The coupling narrows r²SCAN's least direct gap by 0.49 eV, to 2.03 eV, which the shift makes 3.80 eV. It narrows r²SCAN's band gap by 0.48 eV, and the same change turns the 4.29 eV in HSE06 into 3.80 eV.", "Some polarisation reaches 1 per μm at 3.98 eV, and at 4.38 eV all of them do, a spread of 0.40 eV. The first polarisation lies at 18° from a and the last perpendicular to the ab plane, 72° apart.", "Up to 11 eV, the mean ε₂, smoothed, has peaks of 1.1 at 5.2 eV and 1.3 at 7.2 eV.", "Without the coupling, by the same functional and shift, absorption would reach 1 per μm at 4.56 eV, which is 0.27 eV above its band gap of 4.29 eV; the index at 589 nm would be 1.78; the Abbe number would be 35.9; a film's efficiency would be 0.0%.", "Local fields, which are strong in a molecule or a molecular ion, would lower the index most along its bonds, and can halve the birefringence. With an empty 5f shell, the real absorption can begin far under HSE06's gap. UO₃'s begins about 1 eV under it (Wei et al., Chem. Sci. 16, 6744, 2025), and uranyl salts absorb from 2.5 eV (Skrodzki et al., Sci. Rep. 8, 11629, 2018), though our HSE06 gives UO₂F₂ a gap of 5.0 eV. r²SCAN misplaces the f levels of uranium, so the transitions from or to them are unreliable.", "A uranyl group also absorbs light from about 2.5 eV (Skrodzki et al., 2018, Sci. Rep. 8, 11629), by an excitation within the group, which a band gap leaves out."]}, "run_times": {"this_property": ["r²SCAN single point (32 atoms, 18 k-points): 81 s on 4 vCPUs (AMD EPYC).", "HSE06 single point with band energies (32 atoms, 18 k-points, bands at 6 k-points): 4.3 min on 32 vCPUs (AMD EPYC).", "r²SCAN+SOC single point with band energies (32 atoms, 18 k-points, with a search for the band edges over many further k-points): 35 min on 16 vCPUs (AMD EPYC).", "r²SCAN+SOC single point with independent-particle optics (32 atoms, 30 k-points, 240-point k-mesh for the optics, 340 empty bands): 60 min on 32 vCPUs (AMD EPYC).", "r²SCAN single point with independent-particle optics, 2 runs (32 atoms, 30 k-points, 170 empty bands): 5.1 min (240-point k-mesh for the optics) and 11 min on 16 vCPUs (AMD EPYC).", "Together these used 48 vCPU-hours."]}}